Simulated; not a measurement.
{"formula": "TiSn2O6", "space_group": "P4_2/mnm", "property": "spin–orbit splittings at the band edges", "method": {"name": "r²SCAN with spin–orbit coupling", "program": "dft", "known_error": "In our tests on 11 semiconductors with no atom heavier than tellurium, r²SCAN's split-off energies were typically 5% under the measured ones (in Carrier and Wei, arXiv:cond-mat/0403409), while its gaps are usually too narrow, and its spin splittings have had only one test against measurement (Sakano et al., arXiv:1205.3005)."}, "notes": ["The bands, and so the gap, were made self-consistent with spin–orbit coupling, with no atom moved.", "The crystal has an inversion, which with time reversal keeps every level twofold, so no band's spins are split.", "The remaining notes are on the crystal's structure and ground state.", "The gap in r²SCAN is typically 20 to 30% too narrow, by our tests."], "structure": {"cell": {"a": 4.704, "c": 9.383}, "sites": [["Ti", "2a", 0, 0, 0], ["Sn", "4e", 0, 0, 0.3338], ["O", "4f", 0.2971, 0.2971, 0], ["O", "8j", 0.3089, 0.3089, 0.3396]], "relaxed_in": "r²SCAN", "starting_structure": "a calculated one from the Open Quantum Materials Database"}, "values": {"r²SCAN_gap_without_the_coupling_eV": 2.23, "r²SCAN_gap_with_the_coupling_eV": 2.23, "valence_top_at": "Γ", "conduction_bottom_at": "Γ", "valence_spin_splitting_meV": 0, "valence_spin_splitting_coefficient_α_eV_Å": 0, "conduction_spin_splitting_meV": 0, "conduction_spin_splitting_coefficient_α_eV_Å": 0}, "ground_state": {"method": "r²SCAN", "program": "dft", "energy_above_hull_meV_per_atom": 33, "magnetic_order": "none"}, "notes_on_the_results": {"notes": ["Without the coupling, neither edge is a threefold level that lies clear of the other bands, so no split-off energy is given."]}, "run_times": {"this_property": ["r²SCAN+SOC single point with band energies (18 atoms, 75 k-points, with a search for the band edges over many further k-points): 74 s on 16 vCPUs (AMD EPYC)."]}}